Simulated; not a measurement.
{"formula": "CsRbY2S4", "space_group": "P-6m2", "property": "Bader charges", "method": {"name": "r²SCAN+rVV10, with Bader's analysis of the density", "program": "our DFT code", "known_error": "In our tests on over 100 crystals, our DFT code's and VASP's mean charges of an element differed by 0.01 e in the median, and by about 0.3 e at most, in perchlorates, where our DFT code's match a calculation with all the electrons."}, "notes": ["A Bader charge is not an oxidation state: in a salt it's usually smaller, and in an alloy it also counts how the atoms share the space.", "Our own script averages the atoms' charges, and gives any maximum of the density on a bond between two like atoms of a non-metal or metalloid to those atoms.", "The remaining notes are on the crystal's structure and ground state.", "The gap in r²SCAN+rVV10 is typically 20 to 30% too narrow, by our tests."], "values": {"mean_charges_e": {"Cs": 0.78, "Rb": 0.8, "Y": 2.04, "S": -1.42}, "mean_basin_volumes_Å3": {"Cs": 34.7, "Rb": 27.3, "Y": 14.6, "S": 32.7}}, "structure": {"cell": {"a": 4.051, "c": 15.622}, "sites": [["Cs", "1a", 0, 0, 0], ["Rb", "1d", "1/3", "2/3", 0.5], ["Y", "2i", "2/3", "1/3", 0.2566], ["S", "2g", 0, 0, 0.351], ["S", "2h", "1/3", "2/3", 0.1623]], "relaxed_in": "r²SCAN+rVV10", "starting_structure": "a calculated one from the Open Quantum Materials Database"}, "ground_state": {"method": "r²SCAN+rVV10", "program": "our DFT code", "energy_above_hull_meV_per_atom": 0, "magnetic_order": "none"}, "run_times": {"this_property": ["Our DFT code, r²SCAN+rVV10 single point with Bader charges (8 atoms, 243 k-points): 23 s on 4 vCPUs (Intel Xeon)."]}}